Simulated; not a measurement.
{"formula": "ZrSe2S", "space_group": "P2_1/m", "property": "phonon spectrum", "method": {"name": "harmonic phonons by finite displacements in r²SCAN+rVV10", "program": "The DFT code for the forces and phonopy 4.13 for the interpolation, with our own scripts for the force constants and sums", "known_error": "In our tests of r²SCAN on insulators without moments, the highest optical frequency at Γ, without any longitudinal shift, was typically 1.3% from the measured one (91 crystals) and the entropy at 298 K 1.2% (62), with nine in ten within about 6 and 4%, but one soft polar mode was 30% too low."}, "notes": ["The force constants are from frozen waves at 8 distinct wavevectors, on a superlattice that is at least 7 Å across.", "The LO–TO splitting is from Born charges and ε∞ found by perturbation theory with r²SCAN.", "The optical frequencies at Γ are without the shift of the longitudinal modes.", "The sums over the modes are given whether or not the crystal survives to each temperature, and leave out anharmonicity and thermal expansion.", "An instability between the calculated wavevectors could be missed, as could a weak one to a uniform strain.", "The Debye temperature is that of a Debye spectrum with the same mean frequency, and can lie far from the usual one, which rests on the sound waves.", "The dispersion's lines are in the reciprocal axes of the conventional cell, and run from Γ up to the wave that doubles the primitive cell. A point with * is interpolated, which is least sure for the lowest branches, and can make a real mode imaginary. At ζ = 0 the longitudinal modes have their shift for that direction. On a superlattice under 10 Å across, a low mode with * can be off by half or more, as one was in our test of HfVGe.", "Wavevectors q are in the reciprocal axes of the conventional cell."], "caution": "Some of these results are doubtful; see the notes after them.", "structure": {"cell": {"a": 5.348, "b": 3.731, "c": 9.308, "beta": 97.83}, "sites": [["Zr", "2e", 0.2093, 0.25, 0.3384], ["Se", "2e", 0.6317, 0.25, 0.8476], ["Se", "2e", 0.7345, 0.25, 0.4441], ["S", "2e", 0.0372, 0.25, 0.8178]], "relaxed_in": "r²SCAN+rVV10", "starting_structure": "a calculated one from the Open Quantum Materials Database"}, "values": {"has_imaginary_modes": false, "highest_frequency_cm-1": 433, "optical_frequencies_at_gamma_cm-1": [63, 75, 88, 97, 101, 112, 132, 137, 145, 158, 184, 199, 207, 224, 224, 240, 252, 261, 270, 413, 418], "highest_longitudinal_frequency_at_gamma_cm-1": 420, "frequencies_at_zone_boundary_cm-1": {"q = (0, 0, 1/2)": [21, 25, 38, 60, 70, 82, 95, 100, 114, 128, 136, 146, 158, 184, 199, 210, 224, 224, 241, 251, 262, 277, 416, 418], "q = (1/2, 0, 1/2)": [58, 60, 61, 66, 93, 106, 111, 117, 117, 126, 139, 140, 163, 175, 198, 207, 224, 226, 242, 252, 261, 277, 427, 433], "q = (1/2, 0, 0)": [59, 61, 61, 71, 96, 102, 110, 114, 114, 126, 138, 140, 163, 175, 197, 209, 224, 226, 241, 249, 263, 279, 428, 433], "q = (0, 1/2, 0)": [69, 69, 94, 94, 105, 105, 136, 136, 157, 157, 177, 177, 189, 189, 199, 199, 215, 215, 257, 257, 259, 259, 408, 408], "q = (0, 1/2, 1/2)": [69, 69, 95, 95, 105, 105, 134, 134, 156, 156, 177, 177, 190, 190, 199, 199, 215, 215, 258, 258, 259, 259, 408, 408], "q = (1/2, 1/2, 1/2)": [83, 83, 109, 109, 127, 127, 134, 134, 157, 157, 168, 168, 191, 191, 208, 208, 211, 211, 254, 254, 266, 266, 424, 424], "q = (1/2, 1/2, 0)": [84, 84, 109, 109, 128, 128, 132, 132, 157, 157, 168, 168, 192, 192, 207, 207, 211, 211, 254, 254, 267, 267, 424, 424]}, "dispersion_cm-1": {"(ζ, 0, 0)": {"ζ = 0": [0, 0, 0, 63, 75, 88, 97, 101, 112, 132, 137, 145, 162, 184, 199, 212, 224, 224, 240, 259, 261, 271, 417, 418], "ζ = 1/8*": [15, 18, 33, 69, 74, 90, 98, 103, 113, 130, 137, 145, 161, 185, 198, 212, 224, 225, 239, 257, 262, 272, 419, 420], "ζ = 1/4*": [33, 35, 60, 72, 82, 96, 101, 107, 114, 127, 137, 143, 161, 185, 196, 212, 224, 225, 238, 255, 262, 275, 423, 425], "ζ = 3/8*": [50, 50, 67, 72, 92, 102, 106, 111, 115, 125, 138, 141, 161, 181, 196, 210, 224, 226, 240, 252, 263, 278, 427, 431], "ζ = 1/2": [59, 61, 61, 71, 96, 102, 110, 114, 114, 126, 138, 140, 163, 175, 197, 209, 224, 226, 241, 249, 263, 279, 428, 433]}, "(0, ζ, 0)": {"ζ = 0": [0, 0, 0, 63, 75, 88, 97, 102, 112, 132, 137, 152, 158, 184, 199, 207, 224, 240, 252, 261, 270, 277, 413, 418], "ζ = 1/8*": [24, 26, 61, 63, 85, 90, 92, 120, 126, 128, 139, 164, 165, 182, 197, 204, 235, 236, 248, 256, 265, 278, 412, 416], "ζ = 1/4*": [52, 54, 64, 83, 92, 106, 117, 124, 144, 144, 154, 176, 180, 186, 192, 200, 225, 235, 248, 250, 259, 277, 410, 413], "ζ = 3/8*": [66, 69, 80, 88, 96, 111, 130, 138, 150, 160, 170, 171, 188, 192, 197, 200, 216, 221, 247, 250, 263, 271, 408, 410], "ζ = 1/2": [69, 69, 94, 94, 105, 105, 136, 136, 157, 157, 177, 177, 189, 189, 199, 199, 215, 215, 257, 257, 259, 259, 408, 408]}, "(0, 0, ζ)": {"ζ = 0": [0, 0, 0, 63, 75, 88, 97, 101, 112, 132, 137, 145, 158, 184, 199, 207, 224, 224, 240, 253, 261, 277, 416, 418], "ζ = 1/8*": [8, 9, 14, 63, 74, 87, 97, 101, 113, 131, 137, 145, 158, 184, 199, 208, 224, 224, 240, 252, 261, 277, 416, 418], "ζ = 1/4*": [14, 17, 26, 62, 73, 85, 97, 100, 113, 130, 137, 145, 158, 184, 199, 209, 224, 224, 240, 252, 262, 277, 416, 418], "ζ = 3/8*": [19, 22, 35, 61, 71, 83, 96, 100, 114, 128, 136, 146, 158, 184, 199, 210, 224, 224, 241, 251, 262, 277, 416, 418], "ζ = 1/2": [21, 25, 38, 60, 70, 82, 95, 100, 114, 128, 136, 146, 158, 184, 199, 210, 224, 224, 241, 251, 262, 277, 416, 418]}}, "density_of_states": {"bin_width_cm-1": 25, "percent_of_modes": [0, 2, 6, 12, 9, 11, 10, 11, 8, 8, 12, 0, 0, 0, 0, 0, 7, 2]}, "mean_frequency_cm-1": 184, "mean_frequency_by_element_cm-1": {"Zr": 185, "Se": 152, "S": 247}, "debye_temperature_of_the_mean_frequency_K": 353, "widest_gap_cm-1": 129, "branch_groups": [{"branches": 22, "range_cm-1": [0, 279], "kinetic_energy_percent": {"Se": 53, "Zr": 27, "S": 20}}, {"branches": 2, "range_cm-1": [408, 433], "kinetic_energy_percent": {"S": 76, "Se": 21}}], "zero_point_energy_meV_per_atom": 34.2, "vibrational_free_energy_meV_per_atom": {"50 K": 34, "100 K": 30, "200 K": 12, "298 K": -17, "600 K": -146, "1000 K": -378}, "vibrational_entropy_J_per_K_mol_atoms": {"50 K": 3.3, "100 K": 10.7, "200 K": 23.4, "298 K": 32.3, "600 K": 49.0, "1000 K": 61.6}, "isochoric_heat_capacity_J_per_K_mol_atoms": {"50 K": 6.7, "100 K": 14.9, "200 K": 21.2, "298 K": 23.1, "600 K": 24.4, "1000 K": 24.8}, "isochoric_specific_heat_at_298_K_J_per_g_K": 0.328, "mean_on_site_force_constant_N_per_m": {"Zr": 214, "Se": 133, "S": 141}, "rms_displacement_along_one_axis_at_298_K_Å": {"Zr": 0.081, "Se": 0.095, "S": 0.105}, "rms_displacement_along_one_axis_at_0_K_Å": {"Zr": 0.036, "Se": 0.042, "S": 0.054}, "rms_displacement_by_axis_at_298_K_Å": {"Zr": {"a": 0.084, "b": 0.069, "c": 0.089}, "Se": {"a": 0.095, "b": 0.092, "c": 0.096}, "S": {"a": 0.1, "b": 0.103, "c": 0.116}}}, "ground_state": {"method": "r²SCAN+rVV10", "program": "dft", "energy_above_hull_meV_per_atom": 40, "magnetic_order": "none"}, "notes_on_the_results": {"notes": ["The zone's boundary is listed only where a wave doubles the cell. The softest mode there has 56% of its kinetic energy on Se, 33% on Zr and 11% on S, and moves the atoms mostly along a.", "The displacements are rough, since they rest on long waves that slide layers, chains or molecules past one another.", "The remaining notes are on the crystal's structure and ground state.", "The crystal lies 40 meV per atom above another structure of this formula, one from OQMD in space group P2_1/m too but with its atoms arranged differently.", "At its size, the gap in r²SCAN+rVV10 is typically 20 to 40% too narrow, by our tests, and can be under half the real one."]}, "run_times": {"this_property": ["r²SCAN+rVV10 single point, 65 runs: from 9 s (8 atoms, 320 k-points) to 46 s (16 atoms, 160 k-points) on 16 vCPUs (AMD EPYC), summing to 29 min.", "r²SCAN DFPT permittivity and Born charges with their ground state (8 atoms, 126 k-points, 540-point k-mesh for the density and further k-points of its own for the field's response): 66 s on 16 vCPUs (AMD EPYC).", "phonopy, phonon spectrum and thermal properties from given force constants (8 atoms): 2 s on 4 vCPUs (AMD EPYC).", "phonopy, phonon density of states from given force constants (8 atoms): 2 s on 4 vCPUs (AMD EPYC).", "phonopy, phonon dispersion from given force constants (8 atoms): 1 s on 4 vCPUs (AMD EPYC).", "Together these used 7.9 vCPU-hours."]}}